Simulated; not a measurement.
{"series": "TiCp2* (Cp is cyclopentadienyl, C5H5), on the clean faces of conductors", "what_changes": "the face", "about": "These values are gathered from the members' own records, and the series may have further members that aren't given here. A pair of members is compared in the methods that have both. The methods disagree on it if two put it in opposite orders, each by more than any stated margin, and it's otherwise too close to tell if one is within that margin. Signs are counted likewise. A percentage is null where the mean size is within the margin. Agreement between methods doesn't show that they're right.", "quantities": [{"quantity": "the energy of Ti(solid) + 10 CH4(g) → TiCp2* + 15 H2(g), in eV", "methods_and_checks": ["Plane-wave PAW DFT. rev-vdW-DF2 made the structures and vibrations, from starts that learned potentials proposed, and r²SCAN+rVV10, optB88-vdW and RPBE are single points on those structures. optB88-vdW is close kin to rev-vdW-DF2, so their agreement shows little, and RPBE has no dispersion, so it binds large fragments too weakly. A star marks what is adsorbed. Each fragment is alone in its cell on a clean face, where a film that grows is crowded and rough. Energies are electronic, with no zero-point energy unless they say so. Against 9 binding energies of H, O and small molecules on Ru, Rh and Ir, derived from measurements, the mean absolute error was 0.33 eV (29% of the mean size) in rev-vdW-DF2, 0.49 (43%) in r²SCAN+rVV10, 0.33 (29%) in optB88-vdW and 0.29 (25%) in RPBE. In rev-vdW-DF2, all of them were too strong. RPBE's error is mostly that of NH₃ and two alkanes, which it binds too weakly or not at all. In rev-vdW-DF2, 7 differences between them of over 0.2 eV (0.61 on average) were 25% off, and 100% had the right sign. So rev-vdW-DF2 missed our pass mark (0.2 eV and 25%, with differences under 50% off and 85% right in sign). Trends between faces are barely tested. No measured case had a halogen, a precursor or a large ligand, or was on Mo or a compound. In all 26 whole reactions that were checked against tabulated enthalpies (of metal halides, carbonyls and RuO₄), all four methods put the way from the gaseous precursor to the film too far uphill, by a mean 1.6 to 1.9 eV a molecule (47% to 57% of the mean size). Their spread doesn't show this error, and how it's shared among the steps is unknown."], "members": [{"member": "Al₃Ti(110)", "note": "In DFT 1 of its 4 starts didn't stay whole, and the lowest of those became Ti(Cp)* + (Cp)*, so this minimum may be a high and short-lived one, whose energy is no guide to how strongly the face binds it.", "rev-vdW-DF2": 9.58, "r²SCAN+rVV10": 10.84, "optB88-vdW": 9.51, "RPBE": 12.2}, {"member": "C49-TiSi₂(021)", "note": "It moves an atom of the slab by 1.41 Å, so it doesn't simply lie on the face as that was cut.", "rev-vdW-DF2": 8.76, "r²SCAN+rVV10": 9.91, "optB88-vdW": 8.63, "RPBE": 11.6}, {"member": "C54-TiSi₂(111)", "rev-vdW-DF2": 9.2, "r²SCAN+rVV10": 10.32, "optB88-vdW": 9.03, "RPBE": 11.56}, {"member": "C54-TiSi₂(131)", "note": "It has a ring that lies on the slab, and holds its Ti by only one carbon, so it's well on the way to splitting.", "rev-vdW-DF2": 7.4, "r²SCAN+rVV10": 8.65, "optB88-vdW": 7.36, "RPBE": 10.6}, {"member": "TiN(100)", "rev-vdW-DF2": 9.66, "r²SCAN+rVV10": 10.75, "optB88-vdW": 9.44, "RPBE": 12.76}, {"member": "TiSi(210)", "note": "It moves an atom of the slab by 0.76 Å, so it doesn't simply lie on the face as that was cut.", "rev-vdW-DF2": 8.99, "r²SCAN+rVV10": 10.24, "optB88-vdW": 8.95, "RPBE": 12.09}, {"member": "Ti₅Si₃(0001)", "note": "It has no spin in r²SCAN+rVV10, which would make the slab a stronger magnet. Its energy includes rev-vdW-DF2's change with spin less the clean slab's, of -0.03 eV. It had the program's warning on its electronic state: unconfirmed state.", "rev-vdW-DF2": 7.14, "r²SCAN+rVV10": 8.38, "optB88-vdW": 7.22, "RPBE": 10.8}], "agreement": {"margin": 0.05, "all methods but RPBE": {"on_each_member's_sign": {"agree": 7, "disagree": 0}, "on_each_pair's_order": {"agree": 20, "disagree": 1}}, "all methods": {"on_each_member's_sign": {"agree": 7, "disagree": 0}, "on_each_pair's_order": {"agree": 17, "disagree": 3, "too_close_to_tell": 1}}, "r²SCAN+rVV10 against rev-vdW-DF2": {"on_each_member's_sign": {"agree": 7, "disagree": 0}, "on_each_pair's_order": {"agree": 20, "disagree": 1}, "mean_difference": 1.19, "mean_absolute_difference_as_percent_of_the_mean_size": 13.8, "mean_absolute_difference_in_changes_between_members_as_percent_of_their_mean_size": 7.0}, "optB88-vdW against rev-vdW-DF2": {"on_each_member's_sign": {"agree": 7, "disagree": 0}, "on_each_pair's_order": {"agree": 20, "disagree": 1}, "mean_difference": -0.0843, "mean_absolute_difference_as_percent_of_the_mean_size": 1.2, "mean_absolute_difference_in_changes_between_members_as_percent_of_their_mean_size": 10.1}, "RPBE against rev-vdW-DF2": {"on_each_member's_sign": {"agree": 7, "disagree": 0}, "on_each_pair's_order": {"agree": 18, "disagree": 2, "too_close_to_tell": 1}, "mean_difference": 2.98, "mean_absolute_difference_as_percent_of_the_mean_size": 34.4, "mean_absolute_difference_in_changes_between_members_as_percent_of_their_mean_size": 43.0}}}]}